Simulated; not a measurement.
{"formula": "MnFe3Ga2", "space_group": "C2/c", "property": "relaxed structure and formation energy", "method": {"name": "r²SCAN", "program": "dft", "known_error": "On magnetic metals in our tests, it missed measured formation enthalpies by 0.08 eV per atom and volumes by 2% on average. Its competing phases and elements may have used any of our builds. Put on one zero, their energies agreed within 0.13 meV per atom in nine of ten, but about one magnetic run in fifty ended in another state."}, "notes": ["A learned potential took the relaxation's first steps, and DFT finished it. No distortion of lower symmetry was looked for, except any that an order of spins or orbitals brings, so the crystal may be unstable against one.", "The hull is built from a list of measured and predicted phases of these elements, in the same method. Most of those were relaxed by a learned potential and then loosely by DFT, which in a few left the potential's cell as it was.", "In our tests the cohesive energies of 22 transition metals missed by 0.4 eV per atom on average, and a compound carries its elements' errors in proportion.", "The states at the Fermi level are averaged over about 0.1 eV.", "A label such as Fe1 counts that element's sites, in the structure's order.", "The formation energy is relative to antiferromagnetic δ-Mn (lower in r²SCAN than its usual form), ferromagnetic bcc Fe and α-Ga.", "Our list of phases has no other structure of this formula, so none was compared.", "r²SCAN puts the magnetic metals Cr, Fe and Co too low in energy beside many of their compounds, so one that has been made can seem unstable, most of all where that element is among its competing phases. In our tests, the formation energies of CoSb, Co₂P, Zr₂Co, HfCo₂, FeGe, FeSi and Cr₃Si lay about 0.1 to 0.2 eV per atom above measured ones, but those of Pt's alloys with Cr or Fe (CrPt₃, FePt, FePt₃ and Fe₃Pt) lay about as far below.", "r²SCAN can give a metal moments that are too large, or that the real one lacks, and can choose the wrong order."], "structure": {"cell": {"a": 10.33, "b": 8.205, "c": 8.781, "beta": 125.88}, "sites": [["Mn", "8f", 0.2035, 0.1272, 0.0822], ["Fe", "8f", 0.038, 0.3799, 0.9096], ["Fe", "8f", 0.0505, 0.1306, 0.4139], ["Fe", "8f", 0.2001, 0.3781, 0.5753], ["Ga", "8f", 0.1202, 0.1202, 0.7419], ["Ga", "8f", 0.1258, 0.3704, 0.248]], "relaxed_in": "r²SCAN", "before_relaxation": {"source": "a calculated one from the Alexandria database", "space_group": "C2/c", "cell": {"a": 10.358, "b": 8.175, "c": 8.773, "beta": 125.86}, "sites": [["Mn", "8f", 0.203, 0.1266, 0.0822], ["Fe", "8f", 0.0431, 0.3783, 0.9128], ["Fe", "8f", 0.0487, 0.1287, 0.4146], ["Fe", "8f", 0.2003, 0.3765, 0.5783], ["Ga", "8f", 0.1218, 0.1221, 0.7442], ["Ga", "8f", 0.1256, 0.3726, 0.2486]]}}, "values": {"formation_energy_eV_per_atom": -0.087, "energy_above_hull_meV_per_atom": 76, "cohesive_energy_eV_per_atom": 3.9, "band_gap_eV": 0.0, "states_at_fermi_level_per_eV_per_atom": 0.38, "unenhanced_sommerfeld_coefficient_mJ_per_K2_per_mol_of_atoms": 0.9, "density_g_per_cm3": 7.97, "volume_Å3_per_atom": 12.56, "magnetic_order": "ferromagnetic", "kind_of_order_is_decided_in_this_method": true, "net_moment_μB_per_formula_unit": 9.94, "dimensions_of_bonding": 3, "is_polar": false, "nearest_neighbours_Å": {"Fe–Fe": 2.42, "Fe–Ga": 2.48, "Mn–Fe": 2.53}, "neighbours": {"Mn": "7 Fe at 2.53 to 2.95 Å, 6 Ga at 2.58 to 2.87 Å and 1 Mn at 2.95 Å", "Fe1": "4 Fe (3 at 2.43 to 2.54 and 1 at 2.91 Å), 6 Ga (3 at 2.50 to 2.55 and 3 at 2.92 to 3.03 Å) and 3 Mn (1 at 2.55, 1 at 2.63 and 1 at 2.93 Å) [1 more Fe at 3.01 Å]", "Fe2": "3 Fe (1 at 2.42, 1 at 2.44 and 1 at 2.52 Å), 6 Ga at 2.48 to 2.89 Å and 2 Mn at 2.53 and 2.64 Å", "Fe3": "4 Fe at 2.44 to 2.54 Å, 6 Ga (3 at 2.50 to 2.55 and 3 at 2.86 to 2.95 Å) and 2 Mn at 2.55 and 2.95 Å", "Ga1": "8 Fe (4 at 2.53 to 2.54 and 4 at 2.88 to 3.03 Å), 2 Ga at 2.57 Å and 4 Mn at 2.58 to 2.87 Å", "Ga2": "10 Fe at 2.48 to 2.92 Å, 2 Ga at 2.57 and 2.62 Å and 2 Mn at 2.59 and 2.85 Å"}, "lowest_mixture_of_other_formulas": [{"formula": "Fe3Ga", "space_group": "Pm-3m", "share_of_atoms": 0.667, "formation_energy_eV_per_atom": -0.126, "structure_is_from": "the Materials Project"}, {"formula": "MnGa", "space_group": "P4/mmm", "share_of_atoms": 0.333, "formation_energy_eV_per_atom": -0.236, "structure_is_from": "the Materials Project"}], "energy_above_that_mixture_meV_per_atom": 76}, "run_times": {"relaxation_and_ground_state": ["The learned potential PET-OMat, first guess at the structure, which DFT may not use (24 atoms): 12 s on 4 vCPUs (Intel Xeon).", "r²SCAN single point, 21 runs (spin-polarised): from 38 s (24 atoms, 36 k-points) to 5.3 min (48 atoms, 64 k-points, light settings) on 4 vCPUs, summing to 46 min.", "r²SCAN single point, 38 runs (spin-polarised): from 19 s (24 atoms, 128 k-points, light settings) to 1.8 min (96 atoms, 36 k-points, light settings) on 16 vCPUs, summing to 24 min.", "r²SCAN single point (48 atoms, 64 k-points, spin-polarised, light settings): 4 s on one H100 GPU.", "r²SCAN relaxation, 2 runs (24 atoms, spin-polarised): 32 s (135 k-points, 2 steps) and 45 s (144 k-points, 6 steps) on 16 vCPUs (AMD EPYC).", "r²SCAN relaxation, 2 runs (spin-polarised): 6 s (48 atoms, 72 k-points, 6 steps) and 12 s (24 atoms, 144 k-points, 18 steps) on one H100 GPU.", "r²SCAN single point with band energies (24 atoms, 288 k-points, bands at 221 k-points, spin-polarised): 81 s on 16 vCPUs (AMD EPYC).", "Together these used 10 vCPU-hours and 22 s of an H100."]}}